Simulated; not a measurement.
{"formula": "Ba3Ge2P4", "space_group": "C2/c", "property": "electric field gradients and quadrupole couplings", "method": {"name": "r²SCAN+rVV10", "program": "dft", "known_error": "In our tests on 74 crystals, 83 quadrupole couplings of various elements lay typically 10% from the measured ones, and within 25% four times in five, though small ones can be far off."}, "notes": ["The gradients are for atoms at rest. Vzz is the tensor's principal value of largest size. A coupling is the size of eQVzz/h, for the isotope's tabulated quadrupole moment Q (Stone, IAEA, INDC(NDS)-0833, 2021). A site's number counts its element's sites in the structure's order."], "caution": "Some of these results are doubtful; see the notes after them.", "values": {"sites": {"Ba1": {"Vzz_1e21_V_per_m2": -14.0, "asymmetry": 0.83, "Vzz_axis": "along b", "isotope": "137Ba", "quadrupole_coupling_size_MHz": 79.7, "highest_NQR_line_MHz": 44.2}, "Ba2": {"Vzz_1e21_V_per_m2": 8.81, "asymmetry": 0.42, "Vzz_axis": "at 63° to its shortest bond (to P)", "isotope": "137Ba", "quadrupole_coupling_size_MHz": 50.3, "highest_NQR_line_MHz": 25.8}, "Ge": {"Vzz_1e21_V_per_m2": -8.51, "asymmetry": 0.99, "isotope": "73Ge", "quadrupole_coupling_size_MHz": 40.3, "highest_NQR_line_MHz": 6.15}, "P1": {"Vzz_1e21_V_per_m2": 7.5, "asymmetry": 0.22}, "P2": {"Vzz_1e21_V_per_m2": 9.71, "asymmetry": 0.61}}}, "structure": {"cell": {"a": 15.617, "b": 8.895, "c": 7.4, "beta": 92.97}, "sites": [["Ba", "4e", 0, 0.0174, 0.25], ["Ba", "8f", 0.129, 0.3852, 0.584], ["Ge", "8f", 0.1883, 0.1525, 0.9942], ["P", "8f", 0.0622, 0.2772, 0.9963], ["P", "8f", 0.2128, 0.0618, 0.683]], "relaxed_in": "r²SCAN+rVV10", "starting_structure": "a calculated one from the Alexandria database"}, "ground_state": {"method": "r²SCAN+rVV10", "program": "dft", "energy_above_hull_meV_per_atom": 94, "magnetic_order": "none"}, "notes_on_the_results": {"notes": ["Where the asymmetry is near 1, Vzz's sign and axis say little.", "The remaining notes are on the crystal's structure and ground state.", "Another structure of this formula, one built by analogy with a form of Ba₃Si₂As₄, in space group C2/c too but with its atoms arranged differently, lies 89 meV per atom below the crystal.", "In r²SCAN+rVV10, a gap as narrow as this crystal's is often half the real one, or less."]}, "run_times": {"this_property": ["r²SCAN+rVV10 single point with electric field gradients (18 atoms, 90 k-points): 21 s on 16 vCPUs (Intel Xeon)."]}}